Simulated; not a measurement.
{"formula": "Cd4Te2SeS", "space_group": "I-42m", "property": "point defect", "of": {"defect": "N on S's site"}, "method": {"name": "HSE06 supercell at one k-point, with the atoms held where r²SCAN+rVV10 left them after a search in PBEsol, and corrected for its size", "program": "VASP 6.6.1, with our DFT code for the band gap and the permittivities, and pydefect 0.10.1 for the correction", "known_error": "Only two deep acceptors' levels were checked, which were 0.06 and 0.13 eV deeper than measured."}, "notes": ["Charges from +1 to −1 were calculated, in a supercell of 48 atoms whose images lie 11.7 Å apart. There, at one mean-value k-point, away from Γ, VASP relaxed ten defect structures with PBEsol, and then, with r²SCAN+rVV10, the best at each charge that the defect held. A relaxation stops, often at its first step in the second functional, once it is predicted to gain under 4 meV more in the first or 8 meV in the second, and that gain is counted. One that runs out of steps may have up to 50 meV left. The size correction (after Kumagai and Oba) uses a static permittivity of 10.2 to 10.3 by axis.", "Only the nearest neighbours are listed, so longer bonds may be left out.", "The remaining notes are on the crystal's structure and ground state.", "Without spin–orbit coupling, a narrow gap in r²SCAN+rVV10 of a compound of Sb, Te, Hg or Tl can be too wide as well as too narrow.", "With spin–orbit coupling a gap in r²SCAN+rVV10 is usually too narrow, so it needn't be nearer the real one than the gap without."], "caution": "Some of these results are doubtful; see the notes after them.", "values": {"host_band_gap_eV": 1.38, "stable_charges": [0, -1], "transition_levels": [{"charges": "0/-1", "above_valence_band_eV": null, "below_conduction_band_eV": null}]}, "structure": {"cell": {"a": 6.262, "c": 12.422}, "sites": [["Cd", "8i", 0.2426, 0.2426, 0.3871], ["Te", "4d", 0, 0.5, 0.25], ["Se", "2a", 0, 0, 0], ["S", "2b", 0, 0, 0.5]], "relaxed_in": "r²SCAN+rVV10", "starting_structure": "a calculated one from the Alexandria database"}, "ground_state": {"method": "r²SCAN+rVV10", "program": "our DFT code", "energy_above_hull_meV_per_atom": 26, "magnetic_order": "none"}, "notes_on_the_results": {"notes": ["VASP then ran HSE06 on two of the defect's structures and on the perfect cell, with the atoms held. Those are the states that were stable in r²SCAN or might become so, and the hybrid hasn't tested any other charge. The valence-band top is the perfect cell's highest level, moved by r²SCAN's step from its k-point to the true top, and the gap of 1.4 eV is HSE06's by our DFT code. These values leave out spin–orbit coupling, which narrows the ground state's gap by 0.21 eV.", "A carrier is widely spread in the hybrid. In so small a cell its exchange with itself and the size correction then make its level too deep, so that isn't settled. In our tests such acceptors came out 0.15 to 0.35 eV deeper than measured.", "As the Fermi level rises through the gap, the defect's charge goes from 0 to −1. (0/−1) isn't settled, and came out 0.21 eV above the valence-band top and 1.17 eV below the conduction-band bottom. No positive state was found to be stable in the gap.", "Counting from the valence-band top, the study from r²SCAN+rVV10's energies, in the same gap, has (0/−1) shallow, about 0.071 eV from the valence-band top by a hydrogen-like model.", "At a charge of −1, it has 4 Cd at 2.17 Å, where S had 4 Cd at 2.57 Å. At a charge of 0, with one unpaired electron, it has 4 Cd at 2.18 Å, where S had 4 Cd at 2.57 Å.", "At a charge of 0 a carrier has a wide orbital, which in so small a cell gains up to 0.09 eV too much by exchange with itself, so it may be bound that much less.", "At a charge of −1 at least one starting structure didn't settle, or rearranged the whole cell, and is left out."]}, "run_times": {"this_property": ["Our DFT code, r²SCAN single point, 2 runs (8 atoms): 8 s (36 k-points) and 11 s (147 k-points) on 4 vCPUs (Intel Xeon).", "Our DFT code, r²SCAN single point with band energies, 3 runs (8 atoms): from 9 s (5×5×5 k-mesh, bands at 3 k-points) to 32 s (5×5×5 k-mesh, bands at 61 k-points) on 4 vCPUs (Intel Xeon), summing to 52 s.", "Our DFT code, HSE06 single point with band energies (8 atoms, 75 k-points, bands at 1 k-point): 85 s on 16 vCPUs (Intel Xeon).", "Our DFT code, r²SCAN DFPT Γ-point phonons, permittivity and Born charges with their ground state (8 atoms, 5×5×5 k-mesh, 9×9×9 k-mesh for the density and further k-points of its own for the field's response): 3.0 min on 4 vCPUs (Intel Xeon 6975P-C).", "pydefect, finite-size charge corrections, 10 runs: 2 to 3 s each on 4 vCPUs, summing to 22 s.", "Its runs, timed or not, include those on the perfect crystal, and the semilocal search for the defect's structures."]}}